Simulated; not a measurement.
{"step": "CH3CCH* → CH2CCH* + H*", "face": "Rh(100)", "about": "Part of a network of reactions for the thermal atomic layer deposition of Rh on itself. The slab was cut from the crystal at rev-vdW-DF2's lattice (a = 3.811 Å), and is 7.6 Å thick, with its lowest 60% of atoms held. In rev-vdW-DF2 its surface energy is 14% above that of the lowest face that was tried, (111). In rev-vdW-DF2's tests of this slab with Cl, CO and an adatom, a finer k-mesh than the energies' moved an energy of adsorption by up to 0.01 eV (0.6%), a wider cell (where the site was the same) by 0.007 eV (0.4%), and more held layers by 0.02 eV (1.1%), where the percentages are of those energies' mean size.", "method": "Plane-wave PAW DFT in our DFT code. rev-vdW-DF2 made the structures and vibrations, from starts that learned potentials proposed, and r²SCAN+rVV10, optB88-vdW and RPBE are single points on those structures. optB88-vdW is close kin to rev-vdW-DF2, so their agreement shows little, and RPBE has no dispersion, so it binds large fragments too weakly. A star marks what is adsorbed. Each fragment is alone in its cell on a clean face, where a film that grows is crowded and rough. Energies are electronic, with no zero-point energy unless they say so. The slab is Rh80, with its lowest 48 atoms held, in a cell of 1.16 nm² by 25 Å, with a dipole correction. Its k-mesh is 2×2 shifted for structures and 3×3 for energies, which are extrapolated from a Gaussian smearing of 0.2 eV. Each energy had a search for lower electronic states. rev-vdW-DF2's also tested for a magnet, and the other methods have spin only where it found one. Wavenumbers are with the slab held still, so by the reduced mass the stretch of a bond to one of its atoms is too low, by up to about half where that atom is much the lighter. Reactants and products are each at their lowest found, and apart, from runs that aren't among those timed here. Free molecules and solids were relaxed in rev-vdW-DF2 too, in cells and meshes of their own, and each method has one cutoff for them and the slab. Atoms count as bonded within 1.22 times the sum of their covalent radii plus 0.1 Å, and hollows of different stacking aren't told apart.", "search": "The learned potential PET-MAD began 18 scans and 40 guesses with the bonds half made, and refined the lowest, which it also tried at 24 other places. Another learned potential climbed from 32 copies of the lowest tops. DFT tried 2 of the lowest paths, and a lower one may exist. Moves between sites and conformers are taken to be faster than the step. One calculator jumped between all these structures, which is the likely cause of any warning on its trajectory's energy.", "known_errors": ["Against 15 barriers of small molecules on Ru, Rh, Ir and NiAl, derived from measurements (three are those of functionals that match molecular beams, one of them RPBE), the mean absolute error was 0.41 eV (46% of the mean size) in rev-vdW-DF2, 0.50 (55%) in r²SCAN+rVV10, 0.35 (39%) in optB88-vdW and 0.16 (18%) in RPBE. On average rev-vdW-DF2 put the 7 from the gas 0.56 eV (77%) too low, the 5 splittings on the surface 0.29 eV (31%) too low and the 3 recombinations 0.28 eV (22%) too high. In rev-vdW-DF2, 29 differences between them of over 0.2 eV (0.87 on average) were 58% off, and 86% had the right sign. So rev-vdW-DF2 missed our pass mark (0.2 eV and 25%, with differences under 50% off and 85% right in sign). RPBE met it. Trends between faces are barely tested. No measured case had a halogen, a precursor or a large ligand, or was on Mo or a silicide.", "A random 162 steps were searched again on PET-MAD alone, about three times as hard and from another seed. In rev-vdW-DF2 its top was over 0.1 eV lower (about 14% of a typical barrier) in 24, and that much higher in 11. Only 10 of the lower ones were converged saddles that lead to the products, and those were at most 0.5 eV lower.", "As a test of the program alone, VASP made r²SCAN+rVV10 single points on the same structures for 1099 steps of smaller fragments without spin. Its barriers differed from our DFT code's by a mean 0.004 eV (0.6% of their mean size), and by at most 0.03."], "outcome": "The top is a saddle that was converged on DFT's forces, with a negative curvature along its mode. DFT relaxations from its two sides gave the structures before and after it. Those could stop at 0.05 eV/Å, so either may be a shelf and no true minimum.", "top_above_the_reactants_eV": {"rev-vdW-DF2": 0.55, "r²SCAN+rVV10": 0.5, "optB88-vdW": 0.63, "RPBE": 0.72, "range": "0.22 eV, 37% of their mean size (0.13 eV without RPBE)"}, "top_above_the_free_molecule_eV": {"rev-vdW-DF2": -2.75, "r²SCAN+rVV10": -3.12, "optB88-vdW": -2.54, "RPBE": -1.59, "range": "1.53 eV, 61% of their mean size (0.58 eV without RPBE)", "signs": "agree"}, "reaction_energy_eV": {"rev-vdW-DF2": 0.02, "r²SCAN+rVV10": -0.07, "optB88-vdW": 0.07, "RPBE": 0.2, "range": "0.27 eV, of values near zero (0.14 eV without RPBE)", "signs": "differ"}, "rates": {"about": "By transition-state theory, at kT/h over the highest in free energy of the top and the two sides, with no tunnelling, diffusion or count of equivalent paths. Where two fragments meet, a constant is per site, and is to be multiplied by both coverages. The adsorbate's atoms vibrate harmonically on a rigid slab, with imaginary modes and those under 50 cm⁻¹ raised to that, which understates the entropy of what is loosely bound.", "°C": [200, 300, 400], "forward": {"rev-vdW-DF2_zero_point_change_to_the_top_eV": -0.14, "rev-vdW-DF2_prefactor_over_the_top_at_300_°C_per_s": "1.7e+12", "log10_rate_constant_per_s": {"rev-vdW-DF2": [7.8, 8.6, 9.1], "r²SCAN+rVV10": [8.3, 9.0, 9.5], "optB88-vdW": [6.9, 7.8, 8.5], "RPBE": [6.0, 7.1, 7.9], "range": [2.3, 1.9, 1.6], "range_without_RPBE": [1.4, 1.2, 1.0]}}, "backward": {"rev-vdW-DF2_zero_point_change_to_the_top_eV": -0.01, "rev-vdW-DF2_prefactor_over_the_top_at_300_°C_per_s": "5.8e+12", "log10_rate_constant_per_s": {"rev-vdW-DF2": [7.1, 8.1, 8.9], "r²SCAN+rVV10": [6.7, 7.8, 8.5], "optB88-vdW": [6.8, 7.9, 8.6], "RPBE": [7.3, 8.3, 8.9], "range": [0.6, 0.5, 0.4], "range_without_RPBE": [0.4, 0.3, 0.4]}}, "from_the_gas": {"about": "Of an ideal gas that is trapped at every collision, and then either leaves or takes this step, on 15 sites a nm².", "collisions_per_site_and_s_at_10_Pa": [13000.0, 12000.0, 11000.0], "log10_chance_per_collision": {"rev-vdW-DF2": [0.0, 0.0, 0.0], "r²SCAN+rVV10": [0.0, 0.0, 0.0], "optB88-vdW": [0.0, 0.0, 0.0], "RPBE": [0.0, 0.0, 0.0], "range": [0.0, 0.0, 0.0], "range_without_RPBE": [0.0, 0.0, 0.0]}}}, "in_rev-vdW-DF2": {"apart": {"CH3CCH*": "C to 2 Rh (×2)", "CH2CCH*": "C to 2 Rh (×2); C to 1 Rh", "H*": "H to 2 Rh"}, "along_the_path": {"before": {"eV_against_the_top_on_the_structures_mesh": -0.53, "parting_C4–H6_Å": 1.1, "bonded": "C to 2 Rh (×2)"}, "top": {"eV_against_the_top_on_the_structures_mesh": 0.0, "parting_C4–H6_Å": 1.51, "bonded": "C to 2 Rh (×2); C to 1 Rh; H to 1 Rh"}, "after": {"eV_against_the_top_on_the_structures_mesh": -0.45, "parting_C4–H6_Å": 2.83, "bonded": "C to 2 Rh (×2); C to 1 Rh; H to 3 Rh"}}, "at_the_top": {"bonds_to_the_slab_Å": {"C1–Rh(s)": [2.04, 2.07], "C3–Rh(s)": [2.04, 2.08], "C4–Rh(s)": [2.24], "H6–Rh(s)": [1.71]}, "own_bonds_Å": {"C1–H2": 1.1, "C1–C3": 1.42, "C3–C4": 1.45, "C4–H5": 1.1, "C4–H7": 1.09}, "bader_charge_e": -0.3, "bader_charges_e": {"C1": -0.21, "H2": 0.06, "C3": -0.2, "C4": -0.07, "H5": 0.06, "H6": -0.02, "H7": 0.07}, "work_function_eV": {"clean": 5.37, "with_it": 4.84}, "d_band_centre_of_the_bonded_atoms_when_clean_eV": -1.69, "largest_move_of_a_slab_atom_Å": 0.21, "wavenumbers_cm-1": "836i 175 219 334 364 402 427 478 593 696 880 949 1001 1059 1083 1301 1404 1564 2960 2985 3066", "structure_Å": "C1 0.00 0.00 1.51; H2 -0.02 -0.56 2.46; C3 -0.01 1.42 1.48; C4 -0.74 2.37 2.29; H5 -1.47 1.97 3.01; H6 -1.54 3.31 1.43; H7 -0.20 3.25 2.64; Rh(s) 1.30 -0.62 0.07; Rh(s) -1.37 -0.61 0.08; Rh(s) 1.32 2.08 0.08; Rh(s) -1.48 2.14 0.19"}}, "notes": ["No barrier was sought between the gas and its adsorbed state."], "run_times": ["a search for a fragment's poses with the learned potential PET-MAD (87 atoms): 383 s on 16 vCPUs (Intel Xeon).", "a search for a step's saddles with the learned potential PET-MAD (87 atoms): 1,805 s on 16 vCPUs (Intel Xeon).", "rev-vdW-DF2 search for a saddle and its ends in our DFT code, with the learned potential PET-MAD choosing the steps (87 atoms): 722 s on 16 vCPUs (Intel Xeon).", "rev-vdW-DF2 relaxation of a slab in our DFT code (80 atoms): 67 s on 16 vCPUs (Intel Xeon).", "rev-vdW-DF2 single point on a slab in our DFT code, with a search for lower electronic states, 3 runs (80 to 87 atoms): 36 to 509 s each on 16 vCPUs (AMD EPYC).", "r²SCAN+rVV10 single point on a slab in our DFT code, with a search for lower electronic states, 2 runs (80 to 87 atoms): 157 to 319 s each on 16 vCPUs (AMD EPYC, Intel Xeon).", "optB88-vdW single point on a slab in our DFT code, with a search for lower electronic states, 2 runs (80 to 87 atoms): 129 to 163 s each on 16 vCPUs (Intel Xeon).", "RPBE single point on a slab in our DFT code, with a search for lower electronic states, 2 runs (80 to 87 atoms): 65 to 153 s each on 16 vCPUs (AMD EPYC, Intel Xeon).", "searches for saddles and their ends with a learned potential, and not DFT (87 atoms): 17 s on one shared H100.", "rev-vdW-DF2 force constants of an adsorbate by finite differences in our DFT code, 2 runs (87 atoms): 361 to 731 s each on 16 vCPUs (AMD EPYC)."]}